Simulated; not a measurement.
{"formula": "BaAlGeF", "space_group": "P4/nmm", "property": "lattice thermal conductivity", "of": {"temperature_K": 300}, "method": {"name": "the phonons' Boltzmann equation with three-phonon, four-phonon and isotope scattering but none by electrons, and wave-like tunnelling between branches, on forces from r²SCAN", "program": "The DFT code, phono3py 4.13 and FourPhonon 1.3, with our own scripts for the force constants", "known_error": "In our test on six metals, against the lattice's part in published calculations that have the electrons' scattering, three came within 15% and three were about 2 to 4 times too high, and four carbides and nitrides that we checked for their high values were 4 to 9 times too high."}, "notes": ["The crystal is taken as perfectly ordered, and any mixing of its elements on one kind of site, as in a solid solution, would usually lower the conductivity, and greatly if their masses differ widely.", "The conductivity is a mean over directions, for the perfect lattice as it is at 0 K, whether or not that survives to this temperature.", "The force constants were fitted to the forces in 90 randomly displaced supercells, without the long-range forces of Born charges, which need a gap.", "In r²SCAN the crystal has no gap, or one of under 0.1 eV. Heat that electrons carry, which is most of a good metal's, is left out, and so is their scattering of phonons. In our test, InAs, InSb and black phosphorus, whose calculated gaps are under 0.1 eV, came within 13% of their measured conductivities. Cu, TiC and θ-TaN came within 15% of the lattice's part in published calculations that have that scattering, but W was 4 times as high. Al was about 2 to 3.5 times as high as published even without it. TiN, HfN, TaC and NbC, which were checked for their high values, were 4 to 9 times as high as published lattice parts.", "The strongest bonds set the cubic forces' share, which says little of a loosely held atom.", "The carriers' medians are weighted by the heat that each mode carries, and that of the free path needn't be the product of the other two. These medians follow whichever modes still carry the heat, so more scattering can raise them.", "The carriers' speed along a direction is only its part that way, and the figures that name no direction are of the mean.", "Branches are counted from the lowest at each wavevector.", "The phonons' mesh has 1,575 wavevectors, and a listed mode's share of the heat is that of all its equivalent wavevectors together. The modes nearest Γ also stand for the longer waves that the mesh misses, so their shares, and those of the lowest frequencies, depend on the mesh.", "Tunnelling between branches is in the conductivity, and is left out of the shares of the heat and of the medians.", "The grains' walls are taken to scatter every phonon. The values by axis within one grain have the bulk crystal's tunnelling.", "The heat capacity and the diffusivity too are the vibrations' alone.", "The supercells' electrons are smeared by 0.2 eV, which weakens any anomaly that comes from the Fermi surface.", "Wavevectors q are in the reciprocal axes of the conventional cell."], "caution": "The crystal's structure or ground state is in some doubt; see the notes after the results.", "values": {"conductivity_W_per_m_K": 5.9, "conductivity_by_axis_W_per_m_K": {"a": 7.5, "b": 7.5, "c": 2.9}, "isotopically_pure_conductivity_W_per_m_K": 6.1, "conductivity_in_100_nm_grains_W_per_m_K": 4.1, "conductivity_by_axis_within_one_100_nm_grain_W_per_m_K": {"a": 5.4, "b": 5.4, "c": 1.7}, "frequency_below_which_heat_is_carried_in_100_nm_grains_cm-1": {"50%": 81, "90%": 238}, "percent_of_heat_by_the_lowest_three_branches_in_100_nm_grains": 45, "lattice_thermal_diffusivity_mm2_per_s": 3.4, "isochoric_heat_capacity_MJ_per_m3_K": 1.75, "heat_carriers": {"median_free_path_nm": 20, "median_speed_km_per_s": 2.0, "median_lifetime_ps": 11, "percent_of_heat_capacity_that_carries_half_the_heat": 3.8}, "heat_carriers_along_the_best_direction": {"median_speed_km_per_s": 1.5, "median_lifetime_ps": 9.0, "percent_of_heat_capacity_that_carries_half_the_heat": 3.4}, "heat_carriers_along_the_worst_direction": {"median_speed_km_per_s": 1.6, "median_lifetime_ps": 25, "percent_of_heat_capacity_that_carries_half_the_heat": 0.28}, "frequency_below_which_heat_is_carried_cm-1": {"50%": 62, "90%": 223}, "percent_of_heat_by_frequency_cm-1": {"0 to 25": 20, "25 to 50": 22, "50 to 75": 18, "75 to 100": 12, "100 to 125": 10, "125 to 150": 5, "150 to 175": 1, "175 to 200": 0, "200 to 225": 3, "225 to 250": 5, "over 250": 5}, "percent_of_heat_by_branch": {"1": 19, "2": 18, "3": 22, "4": 4, "5": 6, "6": 4, "7 to 24": 27}, "modes_that_carry_the_most_heat": [{"branch": 3, "at": "q = (1/15, 0, 0)", "equivalent_wavevectors": 4, "frequency_cm-1": 24, "speed_km_per_s": 4.4, "lifetime_ps": 140, "percent_of_heat": 5.1}, {"branch": 1, "at": "q = (1/15, 0, 1/7)", "equivalent_wavevectors": 8, "frequency_cm-1": 15, "speed_km_per_s": 2.1, "lifetime_ps": 230, "percent_of_heat": 3.2}, {"branch": 2, "at": "q = (1/15, 1/15, 0)", "equivalent_wavevectors": 4, "frequency_cm-1": 21, "speed_km_per_s": 2.7, "lifetime_ps": 190, "percent_of_heat": 2.4}, {"branch": 3, "at": "q = (0, 0, 1/7)", "equivalent_wavevectors": 2, "frequency_cm-1": 18, "speed_km_per_s": 3.7, "lifetime_ps": 180, "percent_of_heat": 2.2}, {"branch": 1, "at": "q = (1/15, 0, 0)", "equivalent_wavevectors": 4, "frequency_cm-1": 13, "speed_km_per_s": 2.5, "lifetime_ps": 150, "percent_of_heat": 1.8}, {"branch": 3, "at": "q = (1/15, 0, 1/7)", "equivalent_wavevectors": 8, "frequency_cm-1": 32, "speed_km_per_s": 4.2, "lifetime_ps": 30, "percent_of_heat": 1.8}, {"branch": 2, "at": "q = (1/15, 1/15, 1/7)", "equivalent_wavevectors": 8, "frequency_cm-1": 25, "speed_km_per_s": 2.7, "lifetime_ps": 57, "percent_of_heat": 1.2}, {"branch": 3, "at": "q = (1/15, 1/15, 0)", "equivalent_wavevectors": 4, "frequency_cm-1": 31, "speed_km_per_s": 4.1, "lifetime_ps": 43, "percent_of_heat": 1.2}], "heat_capacity_weighted_anharmonic_linewidth_percent_of_frequency": 1.3, "cubic_forces_at_classical_thermal_displacements_percent_of_harmonic": 21, "four_phonon_percent_of_heat_carrying_phonons_scattering": 8, "tunnelling_percent_of_conductivity": 2}, "structure": {"origin_choice": 2, "cell": {"a": 4.227, "c": 9.894}, "sites": [["Ba", "2c", 0.25, 0.25, 0.3418], ["Al", "2a", 0.75, 0.25, 0], ["Ge", "2c", 0.25, 0.25, 0.8452], ["F", "2b", 0.75, 0.25, 0.5]], "relaxed_in": "r²SCAN", "starting_structure": "a calculated one from the Materials Project"}, "ground_state": {"method": "r²SCAN", "program": "dft", "energy_above_hull_meV_per_atom": 0, "magnetic_order": "none"}, "notes_on_the_results": {"notes": ["The conductivity would be 10% higher without four-phonon scattering, and 5% lower in the relaxation-time approximation.", "Our own correction for the longest sound waves, which phono3py's mesh samples poorly, gives 9% of the conductivity.", "By the fitted force constants, the lowest optical mode at Γ is 76 cm⁻¹, moving the atoms mostly perpendicular to c, with 42% of its kinetic energy on Ge, 34% on Ba and 20% on Al; and the lowest mode of the waves that double the cell, at Z, is 42 cm⁻¹, moving the atoms mostly perpendicular to c, with 83% of its kinetic energy on Ba and 12% on F.", "A separate calculation of its harmonic spectrum, by frozen waves, found no imaginary mode at its own wavevectors.", "The remaining notes are on the crystal's structure and ground state.", "The ground state's bands, in r²SCAN, touch or overlap only slightly, and that functional can close a real gap."]}, "run_times": {"this_property": ["Drawing of randomly displaced supercells: 1 s on 4 vCPUs (AMD EPYC).", "r²SCAN single point, 94 runs: from 9 s (24 atoms, 36 k-points) to 44 s (40 atoms, 4×4×4 k-mesh) on 16 vCPUs (AMD EPYC), summing to 32 min.", "phono3py and FourPhonon, phonon Boltzmann transport with three-phonon scattering and randomly sampled four-phonon processes, after a fit of force constants to given forces (8 atoms, 1,575 three-phonon q-points): 3.8 min on 16 vCPUs (AMD EPYC).", "Together these used 9.6 vCPU-hours."]}}